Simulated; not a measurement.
{"molecule": "Co(CO)(NO)(py)", "what": "The cross section and rate for the ionisation of carbonyl(nitrosyl)(pyridine)cobalt by electrons, with its polarisability, in the gas", "formula": "C6H5CoN2O2", "ligands": {"CO": "carbonyl", "NO": "nitrosyl", "py": "pyridine"}, "about": "Each species is calculated as one molecule in vacuum, in its lowest form found. Molecules are chosen to fill series, and some have never been made.", "series": ["The ions of Co(CO)(NO)L (L neutral), in the gas"], "method": {"structure": "The lowest form found of the neutral, a singlet, from starts that the learned potential OrbMol-v2 proposed. It was relaxed in ωB97X-D3(BJ), in PySCF.", "cross_section": "The binary-encounter-Bethe (BEB) model of Kim and Rudd (Phys. Rev. A 50, 3954), a formula with no fitted constant, on the binding and kinetic energies of Hartree–Fock orbitals from PySCF 2.15.1. Those are in def2-TZVP. The level with the largest share (84%) of the orbital that ωB97X-D3(BJ)'s ion lacks is moved to ωB97M-V's vertical ionisation energy, as is any that lies above that, and the others keep Hartree–Fock's energies, which are often too deep. The rates depend strongly on those levels, so they're rougher than the peak. It's the total over all the ions that a collision gives, but leaves out excitation followed by autoionisation. Orbitals of like energies are listed together. Atoms beyond Ne have that basis uncontracted, and SBKJC core potentials, after Huo and Kim (Chem. Phys. Lett. 319, 576). Ionisation from those cores is left out.", "on_G₀W₀'s_levels": "The same sum, on ωB97X-D3(BJ)'s orbitals in that basis, with their binding energies from PySCF's G₀W₀ (density-fitted, by analytic continuation), and with no level moved. Each estimates a band of the photoelectron spectrum, without spin–orbit coupling, though beyond about 20 eV a real band often breaks up into satellites. Levels that DFT puts deeper than 40 eV only keep DFT's energies, and are marked so. A level's make-up is Löwdin's, in the free atoms' orbitals. Each spin has levels of its own, which only roughly stand for the ion's multiplets.", "dipole_and_polarisability": "ωB97M-V without its VV10 term, in PySCF, with all electrons in x2c-TZVPPall and diffuse functions. The polarisability is the electronic part alone, from the dipole in small static fields."}, "checks_against_measurements": ["On 1 measured peak cross section of a transition metal's compound, BEB on Hartree–Fock's levels is off by 0.30 Å² (2.0%), but that is too few to judge. BEB on G₀W₀'s levels is off by 9.7%.", "The rates, and the cross sections away from the peak, aren't checked.", "On 23 measured first photoelectron bands of transition metals' compounds (mostly closed shells), G₀W₀ is off by a mean of 0.25 eV (2.6%) and at most 0.7 eV, which passes the limit of 5% that was set beforehand. Their deeper levels aren't checked.", "On 16 measured polarisabilities (of hydrides, halides, three metallocenes and OsO4), ωB97M-V is off by a mean of 0.31 Å³ (3.6%), which passes the limit of 6% that was set beforehand, as do its trends. It had no case like this one, so this counts as unchecked."], "doubts": ["Some of these results are doubtful; see the notes after them."], "vertical_ionisation_energy_eV": {"ωB97M-V": 6.48, "PBE0-D3(BJ)": 6.51, "r²SCAN-D4": 6.65, "B2GP-PLYP-D3(BJ)": 6.57}, "Hartree–Fock_orbitals_[binding_eV,kinetic_eV,electrons]": [[8.3, 127.3, 1], [8.4, 95.2, 1], [9.0, 73.5, 1], [10.0, 121.5, 1], [10.6, 29.8, 2], [11.1, 170.8, 1, "moved to the ionisation energy"], [11.8, 32.0, 1], [11.8, 40.0, 1], [11.8, 87.7, 1], [12.2, 58.7, 1], [12.5, 139.0, 1], [13.1, 69.3, 1], [13.6, 162.1, 1], [13.9, 55.2, 1], [14.6, 183.8, 1], [15.3, 38.6, 1], [15.3, 53.5, 1], [15.4, 87.9, 1], [15.9, 110.4, 1], [16.2, 28.9, 1], [16.3, 61.2, 1], [16.5, 71.5, 1], [16.7, 127.7, 1], [17.0, 51.4, 2], [17.1, 106.1, 1], [17.3, 54.0, 2], [17.5, 37.0, 2], [17.7, 55.6, 3], [18.0, 56.7, 1], [18.4, 114.1, 1], [18.8, 35.1, 1], [18.9, 46.4, 1], [19.3, 42.9, 2], [20.9, 29.4, 1], [20.9, 32.6, 1], [21.4, 74.4, 2], [21.7, 66.7, 1], [24.6, 42.4, 4], [25.6, 73.3, 1], [29.4, 43.9, 2], [30.8, 44.4, 2], [35.8, 49.3, 2], [37.7, 72.1, 1], [40.3, 77.0, 3], [75.3, 113.2, 3], [83.2, 115.6, 2], [84.4, 116.0, 1], [119.1, 59.9, 1], [126.1, 60.8, 1], [307.8, 435.9, 12], [424.5, 601.9, 4], [560.2, 794.4, 4]], "BEB_cross_section_Å²": {"8 eV": 0.0714, "10 eV": 0.345, "12 eV": 0.917, "15 eV": 2.31, "20 eV": 5.26, "30 eV": 11.0, "50 eV": 16.8, "70 eV": 18.8, "100 eV": 19.2, "200 eV": 16.6, "500 eV": 10.6, "1000 eV": 6.63}, "its_peak": {"eV": 94, "Å²": 19.3}, "BEB_rate_coefficient_for_Maxwellian_electrons_m³_per_s": {"kT = 2 eV": {"value": 5.6e-16, "with_the_methods'_highest_and_lowest_ionisation_energies": [5.4e-16, 5.6e-16]}, "kT = 3 eV": {"value": 3.6e-15, "with_the_methods'_highest_and_lowest_ionisation_energies": [3.5e-15, 3.6e-15]}, "kT = 5 eV": {"value": 2.1e-14, "with_the_methods'_highest_and_lowest_ionisation_energies": [2.1e-14, 2.1e-14]}, "kT = 10 eV": {"value": 1.1e-13, "with_the_methods'_highest_and_lowest_ionisation_energies": [1.1e-13, 1.1e-13]}}, "on_G₀W₀'s_levels": {"G₀W₀_levels_[binding_eV,kinetic_eV,electrons,make-up]": [[7.0, 96.2, 1, "33% N 2p, 31% O 2p"], [7.2, 174.7, 1, "81% Co 3d"], [7.3, 91.2, 1, "36% N 2p, 33% O 2p"], [7.3, 151.4, 1, "67% Co 3d"], [7.6, 144.5, 1, "66% Co 3d"], [8.1, 163.7, 1, "63% Co 3d"], [8.2, 166.5, 1, "68% Co 3d"], [8.2, 189.7, 1, "85% Co 3d"], [8.5, 192.6, 1, "89% Co 3d"], [9.3, 184.1, 1, "79% Co 3d"], [10.7, 31.9, 2, "97% C 2p"], [11.6, 34.5, 1, "69% C 2p, 29% N 2p"], [11.6, 49.1, 1, "63% C 2p, 25% N 2p"], [12.2, 53.3, 1, "42% N 2p, 30% C 2p"], [12.4, 62.2, 1, "34% N 2p, 30% C 2p"], [13.3, 63.8, 1, "47% O 2p, 41% N 2p"], [13.5, 54.2, 1, "40% O 2p, 34% N 2p"], [14.0, 40.9, 2, "56% C 2p, 27% H 1s"], [14.5, 57.4, 1, "30% C 2p, 25% C 2s"], [14.5, 77.5, 1, "33% O 2p"], [14.8, 31.9, 2, "60% C 2p, 34% N 2p"], [15.0, 56.6, 4, "63% O 2p, 28% C 2p"], [15.0, 63.2, 1, "25% C 2p, 21% O 2p"], [15.1, 53.5, 2, "43% O 2p, 36% N 2p"], [15.3, 49.0, 1, "29% N 2p, 29% O 2p"], [15.6, 50.2, 1, "31% C 2p"], [15.9, 34.4, 2, "70% C 2p, 24% H 1s"], [16.0, 65.1, 1, "39% O 2p, 22% N 2p"], [17.1, 36.0, 2, "41% C 2p, 38% H 1s"], [17.3, 42.9, 2, "75% C 2p"], [18.3, 68.5, 2, "48% O 2p, 22% C 2s"], [18.8, 29.6, 2, "52% C 2p, 24% H 1s"], [19.4, 72.8, 1, "37% N 2s, 20% O 2s"], [21.2, 74.3, 1, "40% N 2s, 21% O 2s"], [21.6, 43.3, 4, "42% C 2p, 29% C 2s"], [25.3, 44.9, 2, "59% C 2s"], [26.3, 45.6, 2, "55% C 2s, 26% C 2p"], [30.3, 50.0, 2, "38% N 2s, 34% C 2s"], [33.1, 74.6, 1, "48% O 2s, 26% N 2s"], [34.0, 77.8, 3, "55% O 2s"], [66.3, 113.6, 3, "99% Co 3p", "DFT's"], [68.9, 114.8, 3, "99% Co 3p", "DFT's"], [104.4, 59.9, 1, "98% Co 3s", "DFT's"], [106.9, 60.3, 1, "98% Co 3s", "DFT's"], [281.5, 435.4, 12, "99% C 1s", "DFT's"], [393.9, 601.4, 4, "100% N 1s", "DFT's"], [524.0, 793.7, 4, "100% O 1s", "DFT's"]], "BEB_cross_section_Å²": {"8 eV": 0.186, "10 eV": 0.901, "12 eV": 1.81, "15 eV": 3.61, "20 eV": 7.94, "30 eV": 14.9, "50 eV": 21.4, "70 eV": 23.5, "100 eV": 23.7, "200 eV": 20.2, "500 eV": 12.7, "1000 eV": 7.92}, "its_peak": {"eV": 88, "Å²": 23.8}, "BEB_rate_coefficient_for_Maxwellian_electrons_m³_per_s": {"kT = 2 eV": 1.1e-15, "kT = 3 eV": 6.2e-15, "kT = 5 eV": 3.3e-14, "kT = 10 eV": 1.6e-13}, "agreement": "Its first level, at 6.99 eV, is 8% above ωB97M-V's vertical ionisation energy. Its peak is 24% above that on Hartree–Fock's levels, and its rate at kT = 3 eV is 72% above theirs."}, "in_ωB97M-V": {"dipole_moment_D": 8.76, "mean_polarisability_Å³": 18.8}, "atoms_in_ωB97X-D3(BJ)_Å": "Co 0.000 0.000 0.000; C -1.574 0.390 -0.762; O -2.636 0.535 -1.171; N 0.143 -1.239 1.178; O 0.088 -2.117 1.972; C 1.311 2.151 -1.643; C 2.344 2.947 -2.129; C 3.635 2.732 -1.651; C 3.844 1.729 -0.704; C 2.753 0.981 -0.273; N 1.509 1.187 -0.733; H 0.283 2.280 -1.988; H 2.131 3.721 -2.870; H 4.471 3.338 -2.012; H 4.837 1.523 -0.301; H 2.861 0.185 0.467", "notes_on_the_results": {"doubts": ["In ωB97M-V, Co(CO)(NO)(py) is a mixture of spins (⟨S²⟩ is 1.35, against 0.00 for a pure singlet), and no energy is corrected for that.", "In ωB97M-V, Co(CO)(NO)(py)⁺ at the neutral's structure is a mixture of spins (⟨S²⟩ is 1.52, against 0.75 for a pure doublet), and no energy is corrected for that."]}, "run_times": ["ωB97X-D3(BJ) relaxations of a neutral species, with its vibrations, and its single points in four functionals and with spin–orbit coupling, and its ions at that structure, its Hartree–Fock orbitals and its dipole in small fields, in PySCF (16 atoms): 4,273 s on 8 vCPUs (Intel Xeon).", "ωB97X-D3(BJ) single points of a neutral and its cation, with the neutral's Hartree–Fock orbitals and G0W0 levels, in PySCF (16 atoms): 950 s on 8 vCPUs (AMD EPYC)."]}